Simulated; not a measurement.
{"formula": "VCr2C", "space_group": "Cmcm", "property": "optical response and colour of a metal", "method": {"name": "r²SCAN", "program": "dft", "known_error": "In our tests on 21 metals, its reflectance near 633 nm missed the measured one by 4 percentage points in the median, but by 19 to 28 in copper, TiN and AuAl₂, and in an earlier test by 38 in VN."}, "notes": ["The spectrum is that of independent particles, without local fields or spin–orbit coupling. The free electrons' damping isn't calculated, but taken as 0.1 eV. The transitions between bands are smeared by 0.1 eV, and their lifetimes, which would smooth peaks and dips, are left out.", "A reflectance is a flat surface's at normal incidence, and the colour is that of its mirror reflection in daylight. They and ε are means over polarisations. The film is free-standing and has that mean ε, and the sunlight is AM1.5G. The sphere is far smaller than the wavelength, and a value for a range is a mean over photon energy. The dip is the lowest clear local minimum from 390 to 750 nm, and its place is only rough.", "The lowest plasmon is taken as the first energy at which ε₁ rises through zero with an ε₂ under 2, or under 5 if that zero is sharp. The strongest peak of energy loss can lie far higher. Over 8 eV ε₁ often grazes zero, so the plasmon can be many eV wide, and another zero could have counted. Its energy hasn't been tested against measurement.", "The remaining notes are on the crystal's structure and ground state.", "r²SCAN puts the magnetic metals Cr, Fe and Co too low in energy beside many of their compounds, so one that has been made can seem unstable, most of all where that element is among its competing phases."], "values": {"unscreened_plasma_energy_of_free_electrons_eV": 3.6, "least_unscreened_plasma_energy_over_polarisations_eV": 2.87, "polarisation_of_plasmon_and_onset": "along c", "lowest_plasmon_eV": 11.89, "interband_onset_eV": null, "reflectance_percent": {"450 nm": 57, "550 nm": 57, "633 nm": 59, "650 nm": 59}, "permittivity_at_633_nm": {"ε1": 2.7, "ε2": 30}, "dip_in_reflectance": {"wavelength_nm": 400, "reflectance_percent": 53}, "interband_ε2": {"0.5 eV": 117, "0.75 eV": 65, "1 eV": 46, "1.25 eV": 40, "1.5 eV": 39, "2 eV": 30, "3 eV": 21, "5 eV": 11}, "colour_CIELAB": {"L*": 81, "a*": 0, "b*": 1, "C*": 1}, "sunlight_absorbed_by_an_opaque_piece_percent": 38, "daylight_through_a_10_nm_film_percent": 15, "width_of_hyperbolic_range_eV": 0.0, "absorption_of_a_small_sphere_in_water_um2_per_um3": {"400 to 700 nm": 9.9, "700 to 1350 nm": 3.6}, "mean_interband_ε2_from_800_to_2500_nm": 56}, "structure": {"cell": {"a": 2.883, "b": 8.332, "c": 6.569}, "sites": [["V", "4c", 0, 0.0552, 0.25], ["Cr", "8f", 0, 0.3499, 0.0568], ["C", "4c", 0, 0.7604, 0.25]], "relaxed_in": "r²SCAN", "starting_structure": "a calculated one from the Alexandria database"}, "ground_state": {"method": "r²SCAN", "program": "dft", "energy_above_hull_meV_per_atom": 199, "magnetic_order": "none"}, "notes_on_the_results": {"notes": ["The DFT code found the electrons' ground state again for the spectrum, with its own PAW datasets, at the structure that an earlier build had relaxed. The spectrum's ε₁ includes, at each photon energy, the part from the empty bands above those that are summed, and from the atoms' cores where their datasets allow that.", "The free electrons' plasma energy is 3.60 eV (3.3 along a, 2.9 along b and 4.4 along c). The plasmon is given for light polarised along c, where the crystal conducts best. That polarisation's ε₁ first rises through zero at 1.07 eV, but with an ε₂ of 38 that is too damped to count as a plasmon. The lowest zero that is sharp, or has little loss, is the plasmon at 11.89 eV.", "For light polarised along c, the ε₂ of the transitions between bands is already over 1 at 0.3 eV, the lowest energy that is looked at, so no onset is given. A clear window, in which it stays under 1 just above the plasmon, is looked for only where the plasmon lies under 5 eV.", "At 633 nm, depending on the polarisation, it reflects 59% along a, 60% along b and 57% along c, a contrast of 3 points.", "The absorption of a small sphere of it in water has no strong, clear peak between 0.5 and 5 eV, but rises to 45 μm² per μm³ by 5 eV. The sphere's plasmon needs ε₁ near −3.5 and a small ε₂.", "From 2.17 eV to 3.08 eV, ε₁ is negative for one polarisation and positive for another, and that is the widest of several such stretches. But to count as hyperbolic it has to be larger in size than ε₂ in both, and no such range is 0.05 eV wide. Within that stretch it comes nearest at 2.60 eV, where ε is 1.7 + 29i along a, −3.6 + 24i along b and 3.8 + 26i along c."]}, "run_times": {"this_property": ["r²SCAN single point with independent-particle optics (8 atoms, 800 k-points, 60 empty bands, k·p interpolation between 400 of the k-points): 88 s on 16 vCPUs (Intel Xeon)."]}}